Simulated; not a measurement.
{"formula": "AlP", "space_group": "F-43m", "property": "pair of antisites", "of": {"defect": "Al and P on each other's sites", "charge": 0}, "method": {"name": "r²SCAN supercell, relaxed in a fixed cell", "program": "dft", "known_error": "It wasn't checked against measurement; in seven tests a larger cell changed it by up to 0.34 eV, and may change it by more where the two atoms aren't neighbours or leave their sites."}, "notes": ["Two nearby atoms of unlike elements, from among Al and P, were exchanged in a supercell of 64 atoms that repeats every 11.0 Å, and all atoms were relaxed in the fixed cell.", "Only the neutral defect was calculated, though in a crystal with a gap a charged one may cost less.", "The remaining notes are on the crystal's structure and ground state.", "The gap in r²SCAN is typically 20 to 30% too narrow, by our tests."], "caution": "Some of these results are doubtful; see the notes after them.", "structure": {"cell": {"a": 5.479}, "sites": [["Al", "4a", 0, 0, 0], ["P", "4c", 0.25, 0.25, 0.25]], "relaxed_in": "r²SCAN", "starting_structure": "a measured one from the Crystallography Open Database"}, "values": {"energy_to_exchange_two_nearby_atoms_eV": 5.32}, "ground_state": {"method": "r²SCAN", "program": "dft", "energy_above_hull_meV_per_atom": 0, "magnetic_order": "none"}, "notes_on_the_results": {"notes": ["The pair is Al–P (2.37 Å), whose exchange takes 5.32 eV.", "The mean distance to the atoms that were nearest to each site goes from 2.37 to 2.29 Å with P on Al's site and from 2.37 to 2.43 Å with Al on P's site.", "The crystal's gap in r²SCAN is 1.93 eV, and the swap leaves 4.0 electrons in it, about 1.0 eV above the valence band.", "A learned potential (PET-OMat) gave DFT its first guess, and found no other low minimum by pushing the atoms around this pair, leaving aside any in which it goes back. The relaxation kept any symmetry that the pair has, which may be all that stops its atoms from going back."]}, "run_times": {"this_property": ["The learned potential PET-OMat, relaxations of a supercell with an antisite pair (64 atoms, 1 defect position): 27 s on 16 vCPUs (Intel Xeon).", "r²SCAN relaxation in a fixed cell, 2 runs (64 atoms, 4 k-points): 32 s (3 steps) and 57 s (4 steps) on 16 vCPUs.", "r²SCAN single point, 3 runs (64 atoms): from 31 s to 71 s (both of those: 4 k-points, spin-polarised) on 16 vCPUs, summing to 2.3 min.", "r²SCAN single point, 2 runs (2 atoms): 1 s (864 k-points) and 1 s (128 k-points) on 4 vCPUs.", "Together these used 68 vCPU-minutes.", "Its runs, timed or not, include those on the perfect crystal."]}}